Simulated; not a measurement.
{"formula": "Gd2NiO4", "space_group": "I4/mmm", "property": "electronic permittivity and Born charges", "method": {"name": "HSE06 perturbation theory, with the ions held, on the structure from r²SCAN+U (U = 2.4 eV on Ni), in its magnetic order and averaged over that order's domains", "program": "dft", "known_error": "In our tests of HSE06 on 15 magnetic insulators, beside four in which it gave no value or didn't finish, the electronic permittivity was typically 6% from the measured one, and no crystal's mean error was much over 10%, except in two compounds of Eu, whose values were 20 and 51% too high."}, "notes": ["The indices and the reflectance, at normal incidence, hold well below the gap and above the vibrations, and the polarisability is by Clausius and Mossotti's relation. A single permittivity is a mean over directions, and the single index and the reflectance follow from the mean electronic permittivity. The principal indices are listed lowest first, and the birefringence is their spread.", "Tensors have x along a and y in the plane of a and b, and a Born tensor is that of the atom at its site's listed position, with a row for each direction of the field. An element's sites are numbered in the structure's order.", "The remaining notes are on the crystal's structure and ground state.", "In our tests on oxides, the gap in r²SCAN with a U missed measured ones by 0.5 eV on average, and was about as often too wide as too narrow.", "r²SCAN+U can choose the wrong magnetic order, or give one to a crystal that really has none."], "caution": "Some of these results are doubtful; see the notes after them.", "structure": {"cell": {"a": 3.799, "c": 11.915}, "sites": [["Gd", "4e", 0, 0, 0.3645], ["Ni", "2a", 0, 0, 0], ["O", "4c", 0, 0.5, 0], ["O", "4e", 0, 0, 0.1804]], "relaxed_in": "r²SCAN+U (U = 2.4 eV on Ni)", "starting_structure": "a calculated one from the Alexandria database"}, "values": {"electronic_permittivity": 4.65, "refractive_index": 2.16, "principal_refractive_indices": [2.121, 2.121, 2.224], "birefringence": 0.103, "reflectance_below_the_gap": 0.134, "electronic_polarisability_Å3_per_formula_unit": 11.3, "electronic_permittivity_tensor": [[4.5, 0, 0], [0, 4.5, 0], [0, 0, 4.94]], "born_charges_e": [{"site": "Gd", "mean": 4.01, "tensor": [[3.71, 0, 0], [0, 3.71, 0], [0, 0, 4.62]]}, {"site": "Ni", "mean": 1.68, "tensor": [[1.64, 0, 0], [0, 1.64, 0], [0, 0, 1.76]]}, {"site": "O1", "mean": -2.32, "tensor": [[-2.42, 0, 0], [0, -2.35, 0], [0, 0, -2.21]]}, {"site": "O2", "mean": -2.53, "tensor": [[-2.15, 0, 0], [0, -2.15, 0], [0, 0, -3.3]]}]}, "ground_state": {"method": "r²SCAN+U", "program": "dft", "energy_above_hull_meV_per_atom": 144, "magnetic_order": "antiferromagnetic"}, "notes_on_the_results": {"notes": ["The structure's stability wasn't tested in HSE06. In r²SCAN+U a vibration at Γ is imaginary, at 54i cm⁻¹.", "The remaining notes are on the crystal's structure and ground state.", "Another structure of this formula, one built by analogy in space group Cmce, lies 51 meV per atom below the crystal."]}, "run_times": {"this_property": ["HSE06 single point (14 atoms, 36 k-points, spin-polarised): 23 s on 16 vCPUs (AMD EPYC).", "HSE06 DFPT permittivity and Born charges with their ground state (14 atoms, 36 k-points, spin-polarised): 6.5 min on 32 vCPUs (AMD EPYC).", "Together these used 3.6 vCPU-hours."]}}